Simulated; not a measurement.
{"fragment": "Rh(CH2CHCH2)3", "formula": "RhC9H15", "covered_by": "CH2CHCH2*, 4 in the cell, or 2.2 a nm²", "face": "Rh(211)", "about": "Part of a network of reactions for the thermal atomic layer deposition of Rh on itself. The slab was cut from the crystal at rev-vdW-DF2's lattice (a = 3.811 Å), and is 8.4 Å thick, with its lowest 50% of atoms held. It has (111) terraces three atoms wide, between (100) steps. In rev-vdW-DF2's tests of this slab with Cl, CO and an adatom, a finer k-mesh than the energies' moved an energy of adsorption by up to 0.02 eV (1.3%), a wider cell (where the site was the same) by 0.006 eV (0.4%), and more held layers by 0.03 eV (1.7%), where the percentages are of those energies' mean size. The clean slab has no moment in rev-vdW-DF2, but r²SCAN+rVV10 has a magnetic state that is 2 meV an atom lower, which isn't used.", "method": "Plane-wave PAW DFT in our DFT code. rev-vdW-DF2 made the structures and vibrations, from starts that learned potentials proposed, and r²SCAN+rVV10, optB88-vdW and RPBE are single points on those structures. optB88-vdW is close kin to rev-vdW-DF2, so their agreement shows little. RPBE has no dispersion, so it binds large fragments too weakly, to the slab and to each other. A star marks what is adsorbed. Energies are electronic, with no zero-point energy unless they say so. PET-MAD ran with D3 dispersion. The slab is Rh120, with its lowest 60 atoms held, in a cell of 1.78 nm² by 25 Å, with a dipole correction. Its k-mesh is 2×2 shifted for structures and 2×2 shifted for energies, which are extrapolated from a Gaussian smearing of 0.2 eV. Each energy had a search for lower electronic states. rev-vdW-DF2's also tested for a magnet, and the other methods have spin only where it found one. In a bond or a structure the slab's atoms are marked (s) and the layer's (l), and z is from the slab's highest atom under the layer alone. Atoms count as bonded within 1.22 times the sum of their covalent radii plus 0.1 Å, and hollows of different stacking aren't told apart. Wavenumbers are with the slab held still, so by the reduced mass the stretch of a bond to one of its atoms is too low, by up to about half where that atom is much the lighter. The layer is held still too, so the stretch of a heavy atom's bond to one of its light atoms can be several times too low. The layer's copies are spectators, and whatever the equation names is added to them. Every structure has that same count, which stay whole on the slab but are arranged anew, and its energy is taken against the layer alone, as its own search arranged it, which needn't be the lowest way. What is added can squeeze the spectators into the rest of a small cell, which can cost more than on a wide face at this coverage. Only a metal atom that is added, bare or in a complex, may bond to spectators, and not if one of its ligands is their like. Any other bond to one counts as another species, and so as another step. Whether such a layer would form, or last at a process's temperature, isn't tested here.", "the_layer_alone_in_rev-vdW-DF2": {"copies_by_their_bonds": {"C to 1 Rh (×3)": 4}}, "known_errors": ["Against 9 binding energies of H, O and small molecules on Ru, Rh and Ir, derived from measurements, the mean absolute error was 0.33 eV (29% of the mean size) in rev-vdW-DF2, 0.49 (43%) in r²SCAN+rVV10, 0.33 (29%) in optB88-vdW and 0.29 (25%) in RPBE. In rev-vdW-DF2, all of them were too strong. RPBE's error is mostly that of NH₃ and two alkanes, which it binds too weakly or not at all. In rev-vdW-DF2, 7 differences between them of over 0.2 eV (0.61 on average) were 25% off, and 100% had the right sign. So rev-vdW-DF2 missed our pass mark (0.2 eV and 25%, with differences under 50% off and 85% right in sign). Trends between faces are barely tested. No measured case had a halogen, a precursor or a large ligand, or was on Mo or a compound.", "In all 26 whole reactions that were checked against tabulated enthalpies (of metal halides, carbonyls and RuO₄), all four methods put the way from the gaseous precursor to the film too far uphill, by a mean 1.6 to 1.9 eV a molecule (47% to 57% of the mean size). Their spread doesn't show this error, and how it's shared among the steps is unknown.", "That check is of clean faces. Among spectators only two values were checked, water's binding among O on Ru and CO's barrier to burning among O on Rh (with 0.44 of a layer, against the measured 0.5), and the mean absolute error was 0.18 eV (20% of the mean size) in rev-vdW-DF2, 0.33 (37%) in r²SCAN+rVV10, 0.18 (21%) in optB88-vdW and 0.27 (30%) in RPBE. These are too few for a pass.", "A lower arrangement may exist. A fragment that is no step's reactant has seldom had such a start.", "Of 161 random states and tops on covered faces, a search twice as long from another seed found one lower by over 0.1 eV for 29 (18%), by 1.12 eV at most, and only a higher one for 25. It found one for 1 of the 2 that had none.", "In 14 random cases with no spin in the narrower cells, VASP's r²SCAN+rVV10 gave the saddles' heights over their two ends within 0.008 eV of this program's on average (1.0% of their mean size), and 0.04 eV at worst."], "search": "The learned potential PET-MAD relaxed 56 starts, and then 32 changes to the lowest. The starts brought the free molecule down onto the layer or into a hole in it, or took its poses from the clean face, so a lower form may lie behind a barrier. Some were set aside, as it broke up (1 start). Another learned potential relaxed the lowest again. DFT relaxed 4 of the proposed structures.", "reaction": "Rh(CH2CHCH2)3(g) → Rh(CH2CHCH2)3*", "its_energy_eV": {"covered": {"rev-vdW-DF2": -2.15, "r²SCAN+rVV10": -2.78, "optB88-vdW": -2.03, "RPBE": 1.78, "range": "4.56 eV, 209% of their mean size (0.75 eV without RPBE)", "signs": "differ, but only by RPBE's"}, "clean": {"rev-vdW-DF2": -4.3, "r²SCAN+rVV10": -4.99, "optB88-vdW": -4.16, "RPBE": -1.69}}, "rise_from_the_clean_face_eV": {"rev-vdW-DF2": 2.14, "r²SCAN+rVV10": 2.2, "optB88-vdW": 2.13, "RPBE": 3.47, "range": "1.34 eV, 54% of their mean size (0.07 eV without RPBE)", "signs": "agree"}, "entrance": "PET-MAD pressed the molecule through the layer onto the slab and lifted it off in several ways, and DFT relaxed only the highest point of the lowest one or two, with the height of its centre held and springs that keep its bonds from stretching far, which can raise it. A point whose layer then moved by over 0.8 Å is passed over, so the easiest way in may be lower. It lay 5.2 Å from the slab, and at -0.23 eV against the free molecule in rev-vdW-DF2. So no clear barrier over the gas was seen, but the potential may hide one further in. The layer moved by up to 0.4 Å in that relaxation, so a point further in may lie higher.", "in_rev-vdW-DF2": {"bonded": "Rh to 5 Rh; C to 1 Rh (×4); C to 2 Rh (×2); H to 1 Rh", "bonded_on_the_clean_face": "Rh to 5 Rh; C to 1 Rh (×3); C to 2 Rh (×3); H to 1 Rh (×2)", "bonds_to_the_slab_Å": {"Rh1–Rh(s)": [2.65, 2.65, 2.66, 2.89, 2.89], "C5–Rh(s)": [2.27], "C7–Rh(s)": [2.12, 2.27], "C10–Rh(s)": [2.11], "C13–Rh(s)": [2.14], "C21–Rh(s)": [2.12, 2.47], "H22–Rh(s)": [1.94], "C23–Rh(s)": [2.14]}, "own_bonds_Å": {"Rh1–C2": 2.12, "C2–C5": 1.46, "C5–C7": 1.47, "C10–C13": 1.46, "Rh1–C15": 2.14, "C13–C15": 1.46, "Rh1–C18": 2.15, "C18–C21": 1.47, "C21–C23": 1.42}, "bader_charge_e": -0.46, "bader_charges_e": {"Rh1": 0.29, "C2": -0.07, "C5": -0.07, "C7": -0.22, "C10": -0.13, "C13": -0.08, "C15": -0.08, "C18": -0.07, "C21": -0.12, "C23": -0.09}, "work_function_eV": {"the_layer_alone": 4.29, "with_it": 4.1}, "wavenumbers_cm-1": "73 103 112 133 138 146 163 171 178 199 218 250 272 332 350 361 377 385 396 407 421 429 508 529 558 593 652 694 721 740 814 864 889 897 903 908 917 925 929 976 997 1014 1029 1047 1067 1097 1133 1144 1173 1184 1194 1311 1322 1323 1345 1385 1391 1403 1416 1441 2522 2666 2844 2909 2924 2928 2942 2944 2997 3003 3006 3013 3014 3027 3098", "to_the_nearest_spectators_Å": ["H6–H(l) 2.08", "H22–H(l) 2.10", "H8–H(l) 2.26"], "structure_Å": "Rh1 0.00 0.00 0.96; C2 1.58 0.57 2.26; H3 1.74 1.65 2.24; H4 1.28 0.22 3.26; C5 2.67 -0.19 1.67; H6 2.63 -1.26 1.89; C7 4.04 0.35 1.62; H8 4.14 1.42 1.94; H9 4.83 -0.22 2.17; C10 -0.98 -3.92 1.92; H11 -1.69 -4.60 2.42; H12 0.07 -4.16 2.15; C13 -1.33 -2.50 2.07; H14 -2.34 -2.31 2.46; C15 -0.33 -1.50 2.44; H16 -0.63 -0.90 3.31; H17 0.67 -1.94 2.60; C18 -0.79 1.61 2.14; H19 -0.64 1.32 3.19; H20 -0.20 2.50 1.88; C21 -2.21 1.78 1.80; H22 -2.59 2.86 1.80; C23 -3.18 0.77 2.06; H24 -4.24 1.03 2.11; H25 -2.88 -0.11 2.64; Rh(s) -0.19 1.02 -1.50; Rh(s) 0.34 -1.61 -1.42; Rh(s) 2.19 0.08 -0.53; Rh(s) -1.79 -2.06 0.03; Rh(s) -2.43 0.58 0.06; Rh(s) 4.11 1.88 -0.05; Rh(s) 4.71 -0.71 -0.09; Rh(s) -1.31 -4.67 -0.02; Rh(s) -2.87 3.23 -0.08; H(l) 4.14 -2.59 2.39; H(l) -2.96 4.81 2.48; H(l) 4.57 3.59 2.38"}, "doubts": ["Some of these results are doubtful; see the notes after them."], "notes_on_the_results": {"doubts": ["In rev-vdW-DF2 2 of 4 starts of Rh(CH2CHCH2)3* on the clean face didn't stay as they were. The lowest of those became Rh(CH2CHCH2)2* + CH2CHCH2*, 0.73 eV below the given state, which may be short-lived.", "On PET-MAD 13 of 112 starts of Rh(CH2CHCH2)3* on the clean face broke up, so it may split as it lands. Its state is only the lowest that stayed whole."]}, "run_times": ["a search for a fragment's layers with the learned potential PET-MAD (216 atoms): 11,763 s on 16 vCPUs (Intel Xeon).", "anneals by molecular dynamics, and relaxations with a learned potential, and not DFT (152 atoms): 54 s on one shared H100.", "relaxations with a learned potential, and not DFT, 2 runs (152 to 177 atoms): 2 to 4 s each on one shared H100.", "rev-vdW-DF2 relaxation of a slab in our DFT code, 8 runs (152 to 177 atoms): 346 to 2,919 s each on 16 vCPUs (AMD EPYC, Intel Xeon).", "rev-vdW-DF2 single point on a slab in our DFT code, with a search for lower electronic states, 6 runs (152 to 177 atoms): 138 to 1,342 s each on 16 vCPUs (AMD EPYC, Intel Xeon).", "a search for a fragment's poses with the learned potential PET-MAD (145 atoms): 4,305 s on 16 vCPUs (Intel Xeon).", "a search for a fragment's poses among spectators with the learned potential PET-MAD (177 atoms): 1,930 s on 16 vCPUs (AMD EPYC).", "r²SCAN+rVV10 single point on a slab in our DFT code, with a search for lower electronic states, 4 runs (152 to 177 atoms): 321 to 1,189 s each on 16 vCPUs (AMD EPYC, Intel Xeon).", "optB88-vdW single point on a slab in our DFT code, with a search for lower electronic states, 4 runs (152 to 177 atoms): 117 to 183 s each on 16 vCPUs (AMD EPYC, Intel Xeon).", "RPBE single point on a slab in our DFT code, with a search for lower electronic states, 4 runs (152 to 177 atoms): 118 to 276 s each on 16 vCPUs (AMD EPYC, Intel Xeon).", "rev-vdW-DF2 force constants of an adsorbate by finite differences in our DFT code, 5 runs (177 atoms): 1,479 to 1,780 s each on 16 vCPUs (AMD EPYC).", "rev-vdW-DF2 relaxation with a molecule's height held in our DFT code, with the learned potential PET-MAD choosing the steps, 2 runs (177 atoms): 813 to 1,824 s each on 16 vCPUs (AMD EPYC, Intel Xeon).", "a run of our DFT code that needed more memory (177 atoms): 865 s on 16 vCPUs (AMD EPYC).", "rev-vdW-DF2 single point on a slab in our DFT code, with a search for lower electronic states (177 atoms): 438 s on 32 vCPUs (Intel Xeon)."]}